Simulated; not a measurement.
{"formula": "CaN2Cl2", "space_group": "C2/m", "property": "refractive index and optical absorption", "method": {"name": "r²SCAN+rVV10 by independent particles, moved to HSE06's gap, without excitons, local fields, phonons or spin–orbit coupling", "program": "dft", "known_error": "In our tests on 54 crystals with direct gaps over 1.2 eV, it missed the refractive index measured below the gap by 3% on average, while Abbe numbers were about a quarter too high, and absorption near the edge was often only half the measured."}, "notes": ["Local fields would lower the index and the absorption most for light polarised perpendicular to its layers. In our tests on four layered semiconductors, that index less the one within the layers was 0.2 to 0.6 too high, so a large birefringence may be half the real one, and a small one many times too small or of the wrong sign.", "The onsets rest on HSE06's gap, which is too narrow in such halides, and leave out excitons, which lower a real edge and so take back part of that error. In our tests on five, that gap lay from 1.5 eV under the measured edge of absorption to 0.3 above it.", "The remaining notes are on the crystal's structure and ground state.", "The gap in r²SCAN+rVV10 is typically 20 to 30% too narrow, by our tests."], "values": {"refractive_index_at_long_wavelengths": 1.55, "electronic_permittivity": 2.4, "refractive_index_at_589_nm": 1.57, "refractive_index_at_589_nm_by_polarisation": {"at 38° from c": 1.53, "along b": 1.55, "at 28° from a": 1.61}, "birefringence_at_long_wavelengths": 0.084, "birefringence_at_589_nm": 0.087, "abbe_number": 52, "onset_of_direct_absorption_at_1_per_μm_eV": 7.45, "onset_above_band_gap_eV": 0.24, "onset_of_direct_absorption_at_10_per_μm_eV": 7.72, "direct_absorption_at_589_nm_per_μm": 0, "efficiency_of_an_ideal_solar_cell_0.5_μm_thick_by_direct_absorption_percent": 0.0}, "structure": {"cell": {"a": 7.052, "b": 4.072, "c": 8.972, "beta": 99.62}, "sites": [["Ca", "2a", 0, 0, 0], ["N", "4i", 0.0537, 0, 0.4626], ["Cl", "4i", 0.3669, 0, 0.1586]], "relaxed_in": "r²SCAN+rVV10", "starting_structure": "a calculated one from the Alexandria database"}, "ground_state": {"method": "r²SCAN+rVV10", "program": "dft", "energy_above_hull_meV_per_atom": 24, "magnetic_order": "none"}, "notes_on_the_results": {"notes": ["Every transition is moved up by 1.12 eV, which makes the least direct gap 7.45 eV, as in HSE06. The band gap in HSE06 is 7.21 eV, and without phonons nothing is absorbed between the two.", "The transition across r²SCAN+rVV10's least direct gap, at Γ, is weak: its Kane energy 2|p|²/m is 0.28 eV, as a mean over polarisations. The first transition at that point whose mean Kane energy is 1 eV or more lies 0.07 eV higher.", "The polarisations' onsets lie close together: their spread, from where one reaches 1 per μm to where all do, is 0.07 eV.", "Up to 14 eV, the mean ε₂, smoothed by 0.1 eV, has peaks of 2.8 at 8.4 eV and 3.5 at 11.3 eV."]}, "run_times": {"this_property": ["HSE06 single point with band energies (5 atoms, 50 k-points, bands at 7 k-points): 8 s on 16 vCPUs (Intel Xeon).", "r²SCAN+rVV10 single point with independent-particle optics (5 atoms, 144 k-points, 48 bands, k·p interpolation between the k-points): 37 s on 4 vCPUs (Intel Xeon).", "r²SCAN+rVV10 single point with independent-particle optics (5 atoms, 144 k-points, 1 k-point for the optics, 21 empty bands): 15 s on 4 vCPUs (Intel Xeon).", "Together these used 5.6 vCPU-minutes."]}}